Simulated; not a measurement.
{"material": "amorphous SiO₂/largely crystalline HfO₂ with an oxide layer of 75% Ca and 25% La", "family": "dipole layers between amorphous silica and largely crystalline hafnia", "design": {"dopant": "La", "codopant": "Ca", "share": 75}, "added_cations_1e14_per_cm2": {"Ca": 5.44, "La": 1.81}, "method": "Learned potentials made this structure. NEP89 quenched the two films, and PET-MAD relaxed them, and then, with every mass set to 25 u, melted the middle of the stack at 5000 K, held it at 3200 K for 4.5 ps, cooled it to 1400 K in 9 ps and then to 100 K, and relaxed it. r²SCAN at 500 eV (PAW, Γ point, dipole correction) then relaxed it for up to 12 steps, towards 0.12 eV/Å. Atoms tagged 0 stayed where the potentials put them, and those tagged 2 moved as one body. The undoped stacks' and crystalline oxides' values were calculated beforehand in the DFT code, with the same PAW files. A threshold shift is the vacuum step of a blank, which is the same stack with a layer of HfO₂, less this stack's.", "check_against_measurements": "This method missed its check: for six elements, differences between mean shifts were 0.32 V off, where 0.25 was allowed and predicting no change gives 0.44. That supports a large change's direction, and not its size. The other quantities are unchecked. No measured shift was compared for Ca.", "limits": "There is no silicon channel, gate metal or fixed charge, and the layer was put at the interface by hand. The potentials have no explicit long-range electrostatics. PET-MAD's energies favour large dipoles more than r²SCAN's do, so it probably exaggerates differences between layers. The slab's free faces can set its gap. The melt's height is fixed by an assumed volume for each oxide, which the added thickness mostly repeats.", "note": "This is one small glass. Its step scatters from glass to glass by 0.6 to 1.2 V, depending on the layer, so only the mean of many is a prediction. A state's shares are as the DFT code divides it among the atoms, and another division would give other shares.", "zero_of_the_shifts": "The blank only adds HfO₂ to HfO₂, which should shift nothing, yet its vacuum step lies 0.26 ± 0.05 V from that of the stack with no layer, for an unknown cause. So the zero of these shifts is unsure by about that much, and those from the blank were mostly more negative than the measured ones.", "threshold_shift_of_all_cells_V": {"mean": -0.811, "standard_error": 0.077, "cells": 128, "mean_from_the_stack_with_no_layer": -0.547}, "r2SCAN": {"vacuum_step_hafnia_less_silica_eV": -0.733, "slab_gap_eV": 4.478, "highest_filled_state_shares": {"O": 0.95, "Si": 0.0, "Hf": 0.05, "Ca": 0.0, "La": 0.0}, "lowest_empty_state_shares": {"O": 0.4, "Si": 0.0, "Hf": 0.57, "Ca": 0.02, "La": 0.0}, "threshold_shift_V": 0.279, "largest_force_left_eV_per_angstrom": 0.094, "dopants": {"Ca": {"effective_coordination_number": 4.66, "oxygen_bond_angstrom": 2.314, "share_of_its_oxygens_on_Si": 0.57, "share_of_its_oxygens_on_Hf": 0.48}, "La": {"effective_coordination_number": 6.08, "oxygen_bond_angstrom": 2.46, "share_of_its_oxygens_on_Si": 0.67, "share_of_its_oxygens_on_Hf": 0.53}}, "Si_O_Si_bridges": 41, "oxygens_on_one_Si": 14, "O_O_bonds": 0}, "structure_from_the_learned_potentials": {"cell_angstrom": [10.5, 10.5, 29.0], "elements": "O O Si Si Si O O O Si O O Si O O Si O Si O Si Si O O O O O Si O Si O O O O Si O Si Si O O Si O O O O Si O O O O O O Si O O Si O O O O O O Si O Si O Si Si O O O Si Si O O O O O O O Hf O O Hf O Hf O Hf Hf O Hf O Hf Hf O O Hf O O O Hf O O O O O O Hf O O Hf O O Hf O O Hf O Hf O Hf O Hf Hf Hf O Hf O Hf O O O Hf O O O O O O O O O Hf O O Hf O Ca O Ca O O O O O La La O Ca O Ca Ca Ca", "tags": "11100011100110011011101000011110000000100010011110101111001111101011100022111121112122111221121122212221122111211111211112212211121212112211111211111111111111111", "positions_angstrom": [[6.054, 8.611, 10.168], [10.186, 1.212, 9.444], [1.078, 6.981, 11.009], [5.177, 0.056, 6.878], [10.236, 8.836, 7.264], [8.065, 0.122, 8.577], [6.305, 4.36, 14.009], [1.695, 2.779, 10.15], [8.08, 0.705, 14.911], [1.141, 4.42, 7.658], [4.697, 5.555, 5.698], [2.603, 3.549, 15.411], [9.351, 10.322, 14.523], [2.021, 5.082, 5.293], [1.091, 3.98, 6.091], [2.006, 8.279, 11.282], [4.915, 3.747, 13.481], [6.965, 6.523, 6.841], [9.312, 10.352, 9.544], [4.918, 4.74, 9.557], [1.2, 6.359, 9.501], [5.476, 10.496, 8.441], [8.224, 6.997, 9.234], [4.266, 1.364, 6.479], [8.49, 2.088, 6.849], [3.159, 6.142, 5.823], [2.283, 10.496, 5.508], [5.422, 10.08, 9.972], [1.527, 5.963, 12.153], [9.148, 4.364, 13.145], [5.487, 6.023, 10.37], [9.384, 10.019, 6.468], [2.674, 8.983, 6.021], [4.204, 9.258, 6.599], [2.622, 1.268, 6.492], [8.585, 3.684, 6.505], [8.774, 4.814, 7.685], [2.877, 6.382, 7.411], [1.342, 1.37, 9.506], [6.706, 0.15, 6.272], [2.934, 7.616, 5.14], [1.292, 8.655, 6.853], [1.558, 0.237, 10.67], [8.154, 0.487, 6.999], [1.854, 2.555, 5.913], [10.186, 2.081, 12.512], [3.296, 4.817, 9.392], [4.173, 3.144, 14.851], [5.44, 3.372, 10.308], [9.471, 7.399, 7.071], [6.138, 2.301, 11.309], [7.084, 4.106, 5.914], [8.706, 9.443, 10.785], [8.802, 2.815, 12.854], [6.143, 0.771, 10.811], [4.89, 7.68, 12.439], [10.009, 3.853, 5.658], [5.543, 4.683, 8.061], [3.847, 4.598, 12.69], [10.005, 7.28, 11.213], [8.6, 7.768, 10.614], [5.036, 5.327, 16.538], [2.62, 9.78, 11.413], [2.164, 1.002, 8.051], [5.836, 7.367, 11.228], [2.068, 5.464, 8.474], [7.663, 2.681, 11.682], [3.933, 9.958, 10.526], [8.147, 2.219, 14.274], [8.352, 6.4, 7.704], [6.032, 5.204, 6.588], [10.206, 9.215, 8.845], [9.323, 3.285, 22.216], [1.817, 10.146, 21.597], [5.036, 1.073, 16.666], [7.618, 4.496, 20.236], [7.638, 3.204, 18.065], [2.503, 8.052, 15.714], [3.259, 8.546, 22.046], [7.36, 6.638, 18.51], [4.97, 3.724, 18.894], [8.928, 8.404, 18.591], [9.901, 8.63, 23.86], [5.777, 3.634, 20.795], [1.847, 1.551, 23.522], [3.028, 1.51, 21.859], [6.282, 6.955, 16.658], [4.921, 5.701, 20.904], [8.113, 5.575, 14.425], [4.077, 3.328, 22.012], [8.634, 1.367, 22.011], [1.186, 10.022, 19.625], [10.164, 3.336, 18.111], [6.758, 4.702, 22.756], [5.905, 0.08, 20.855], [1.766, 2.374, 14.69], [9.714, 6.98, 21.975], [7.16, 7.693, 23.787], [5.885, 6.566, 22.835], [5.358, 9.388, 19.122], [9.828, 10.121, 21.721], [1.452, 3.502, 21.722], [1.928, 8.598, 23.676], [6.817, 2.004, 21.385], [2.655, 8.331, 20.002], [0.574, 6.872, 23.436], [1.671, 6.761, 21.737], [2.344, 4.841, 19.822], [6.003, 7.445, 19.896], [2.166, 6.6, 17.913], [1.84, 4.977, 23.745], [6.275, 10.193, 17.399], [9.932, 10.277, 18.364], [5.084, 8.682, 16.517], [8.81, 1.576, 18.345], [4.705, 6.936, 18.38], [8.667, 5.189, 21.977], [7.67, 8.723, 17.017], [0.607, 3.239, 19.882], [6.728, 7.032, 14.746], [1.071, 6.619, 19.636], [2.971, 5.122, 22.036], [0.459, 3.334, 23.416], [7.926, 5.186, 16.38], [8.33, 8.489, 22.382], [9.843, 1.369, 23.704], [3.279, 8.359, 17.472], [10.128, 5.086, 20.156], [9.622, 1.847, 20.205], [7.327, 10.283, 22.38], [3.74, 5.096, 18.166], [9.864, 5.16, 23.757], [2.822, 3.544, 17.056], [5.344, 8.337, 21.598], [7.344, 6.795, 21.406], [2.391, 10.092, 18.019], [3.889, 6.713, 23.097], [4.255, 10.47, 22.284], [5.238, 2.303, 12.701], [7.74, 8.776, 20.127], [8.632, 4.916, 18.499], [7.157, 0.661, 19.036], [1.865, 1.602, 19.922], [0.635, 10.219, 23.31], [0.094, 8.345, 19.816], [3.552, 1.646, 18.309], [7.898, 1.011, 16.521], [3.269, 6.718, 13.604], [4.57, 1.487, 20.296], [2.103, 5.005, 14.944], [2.774, 10.224, 12.957], [6.725, 10.425, 14.492], [7.469, 7.3, 11.736], [6.212, 3.263, 16.342], [1.544, 3.709, 12.222], [9.969, 6.624, 18.065], [0.758, 6.607, 15.927], [9.472, 6.933, 14.529], [4.544, 0.417, 14.307], [0.79, 0.592, 13.796], [8.036, 8.6, 13.769]]}, "structure_after_r2SCAN": {"cell_angstrom": [10.5, 10.5, 29.0], "elements": "O O Si Si Si O O O Si O O Si O O Si O Si O Si Si O O O O O Si O Si O O O O Si O Si Si O O Si O O O O Si O O O O O O Si O O Si O O O O O O Si O Si O Si Si O O O Si Si O O O O O O O Hf O O Hf O Hf O Hf Hf O Hf O Hf Hf O O Hf O O O Hf O O O O O O Hf O O Hf O O Hf O O Hf O Hf O Hf O Hf Hf Hf O Hf O Hf O O O Hf O O O O O O O O O Hf O O Hf O Ca O Ca O O O O O La La O Ca O Ca Ca Ca", "tags": "11100011100110011011101000011110000000100010011110101111001111101011100022111121112122111221121122212221122111211111211112212211121212112211111211111111111111111", "positions_angstrom": [[5.982, 8.448, 10.035], [10.186, 1.214, 9.408], [1.016, 6.895, 10.986], [5.177, 0.056, 6.878], [10.236, 8.836, 7.264], [8.065, 0.122, 8.577], [6.209, 4.073, 13.851], [1.748, 2.669, 10.216], [7.984, 0.448, 14.708], [1.141, 4.42, 7.658], [4.697, 5.555, 5.698], [2.477, 3.264, 15.232], [9.276, 10.07, 14.395], [2.021, 5.082, 5.293], [1.091, 3.98, 6.091], [2.027, 8.131, 11.194], [4.79, 3.528, 13.317], [6.965, 6.523, 6.841], [9.312, 10.356, 9.539], [4.894, 4.634, 9.539], [1.13, 6.308, 9.472], [5.476, 10.496, 8.441], [8.222, 6.978, 9.224], [4.266, 1.364, 6.479], [8.49, 2.088, 6.849], [3.159, 6.142, 5.823], [2.283, 10.496, 5.508], [5.394, 9.941, 9.918], [1.417, 5.863, 12.127], [9.151, 4.082, 12.999], [5.523, 5.842, 10.42], [9.384, 10.019, 6.468], [2.674, 8.983, 6.021], [4.204, 9.258, 6.599], [2.622, 1.268, 6.492], [8.585, 3.684, 6.505], [8.774, 4.814, 7.685], [2.877, 6.382, 7.411], [1.344, 1.311, 9.503], [6.706, 0.15, 6.272], [2.934, 7.616, 5.14], [1.292, 8.655, 6.853], [1.505, 0.083, 10.581], [8.154, 0.487, 6.999], [1.854, 2.555, 5.913], [10.077, 1.771, 12.34], [3.281, 4.795, 9.372], [4.025, 2.869, 14.648], [5.372, 3.192, 10.17], [9.471, 7.399, 7.071], [6.072, 2.13, 11.175], [7.084, 4.106, 5.914], [8.668, 9.437, 10.758], [8.728, 2.55, 12.678], [6.145, 0.572, 10.794], [4.834, 7.612, 12.341], [10.009, 3.853, 5.658], [5.543, 4.683, 8.061], [3.765, 4.438, 12.549], [9.97, 7.295, 11.217], [8.576, 7.772, 10.587], [4.887, 5.023, 16.298], [2.586, 9.642, 11.311], [2.164, 1.002, 8.051], [5.809, 7.258, 11.166], [2.068, 5.464, 8.474], [7.592, 2.549, 11.512], [3.897, 9.856, 10.439], [8.033, 1.955, 14.073], [8.352, 6.4, 7.704], [6.032, 5.204, 6.588], [10.206, 9.215, 8.845], [9.171, 2.956, 21.945], [1.666, 9.817, 21.326], [4.914, 0.762, 16.417], [7.469, 4.178, 19.976], [7.514, 2.875, 17.852], [2.395, 7.748, 15.492], [3.108, 8.217, 21.775], [7.234, 6.324, 18.257], [4.847, 3.402, 18.631], [8.805, 8.083, 18.325], [9.75, 8.301, 23.59], [5.639, 3.309, 20.545], [1.696, 1.222, 23.251], [2.877, 1.181, 21.588], [6.148, 6.633, 16.425], [4.772, 5.374, 20.632], [8.012, 5.253, 14.248], [3.925, 2.999, 21.741], [8.483, 1.038, 21.74], [1.042, 9.706, 19.356], [10.037, 3.002, 17.839], [6.607, 4.373, 22.486], [5.758, -0.238, 20.59], [1.597, 2.124, 14.524], [9.562, 6.651, 21.704], [7.009, 7.364, 23.516], [5.733, 6.237, 22.564], [5.231, 9.066, 18.846], [9.676, 9.792, 21.45], [1.301, 3.173, 21.452], [1.777, 8.269, 23.405], [6.663, 1.678, 21.126], [2.52, 8.01, 19.731], [0.422, 6.543, 23.165], [1.52, 6.432, 21.466], [2.199, 4.523, 19.568], [5.872, 7.129, 19.643], [2.051, 6.286, 17.671], [1.689, 4.648, 23.474], [6.158, 9.876, 17.134], [9.802, 9.952, 18.096], [4.971, 8.36, 16.268], [8.686, 1.254, 18.114], [4.58, 6.628, 18.137], [8.516, 4.86, 21.706], [7.552, 8.405, 16.736], [0.504, 2.922, 19.591], [6.613, 6.691, 14.523], [0.921, 6.301, 19.374], [2.82, 4.793, 21.766], [0.308, 3.005, 23.146], [7.803, 4.854, 16.179], [8.179, 8.16, 22.111], [9.692, 1.04, 23.433], [3.167, 8.051, 17.247], [9.988, 4.754, 19.891], [9.517, 1.525, 19.955], [7.176, 9.954, 22.109], [3.616, 4.794, 17.948], [9.712, 4.831, 23.486], [2.686, 3.243, 16.862], [5.193, 8.008, 21.328], [7.193, 6.471, 21.141], [2.262, 9.777, 17.765], [3.738, 6.384, 22.826], [4.104, 10.141, 22.013], [5.135, 2.102, 12.535], [7.608, 8.449, 19.853], [8.5, 4.592, 18.255], [7.034, 0.329, 18.79], [1.74, 1.279, 19.648], [0.484, 9.89, 23.039], [-0.044, 8.027, 19.556], [3.425, 1.327, 18.045], [7.77, 0.726, 16.31], [3.234, 6.54, 13.468], [4.423, 1.155, 20.028], [1.984, 4.713, 14.742], [2.716, 10.054, 12.858], [6.649, 10.143, 14.298], [7.434, 7.259, 11.677], [6.073, 2.944, 16.154], [1.328, 3.585, 12.255], [9.846, 6.303, 17.811], [0.657, 6.305, 15.714], [9.357, 6.616, 14.403], [4.496, 0.176, 14.069], [0.696, 0.315, 13.628], [7.986, 8.304, 13.756]]}, "run_times": ["melt and quench of 2 cells with the learned potential PET-MAD, 64 runs (161 atoms): 1,942 to 5,912 s each on 4 vCPUs (AMD EPYC, Intel Xeon).", "r²SCAN relaxation, 128 runs (161 atoms): 113 to 760 s each on 16 vCPUs (AMD EPYC, Intel Xeon).", "HSE06 single point, 4 runs (161 atoms): 579 to 783 s each on 16 vCPUs (AMD EPYC, Intel Xeon)."]}